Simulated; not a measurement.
{"film": "amorphous Ga–Zn oxide (Ga:Zn = 1:5)", "defect": "an oxygen vacancy", "method": "Plane-wave PAW DFT in VASP 6.6.1, with the potentials In_d, Ga_d_GW, Zn, O and H, at 450 eV, in a periodic amorphous cell of about 72 metal atoms, made self-consistent at the one k-point (¼, ¼, ¼). Each run begins with a rough one in PBEsol, which in a charged cell gives a BRMIX warning, as it starts from neutral atoms. Every run is a single point at a structure that r²SCAN relaxed in our DFT code, in a cell that a learned potential had quenched. A defect's structure is a minimum from a search about one site. It needn't be the lowest there, nor its charge the stable one. The cell has one defect for about 100 O, and a uniform background cancels any charge. Its O are matched to the perfect film's by the least movement, which also names any vacant site, and a distance from the defect is from the nearest of that site and its H. r²SCAN and LAK are meta-GGAs, and HSE06 is a screened hybrid. A shift is a core electron's binding energy, as XPS sees it, less its element's mean in the perfect cell. An initial-state shift has no hole, and is that of the depth of r²SCAN's 1s level, for the metals too. A shift with the hole comes from the cost in total energy of taking an electron from one atom's O 1s, In 3d, Ga 2p or Zn 2p shell and out of the cell, while the valence electrons relax, without spin, and the atoms and the other core electrons are held. That cost less the 1s level's depth is set against its mean over eight O, or two atoms of that metal, drawn at random from the perfect cell, and the difference is added to the initial-state shift. A defect's cell is aligned with the perfect one on the levels of the half of the atoms that lie furthest from the defect. The atoms described are any hydroxyl's O, the nearest metal to any H on metal and, where electrons are trapped, the nearby metal or pair of metals whose spheres gain most s electrons in r²SCAN. Beside an H, those must also match the metals that hold the electrons in our DFT code. If that leaves no O or no metal, the most changed one is added, which is that within 4 Å whose 1s level the defect moves most, up or down. In, Ga and Zn count as bonded to O within 2.65, 2.35 and 2.5 Å, and to H within 2.45, 2.2 and 2.25, and H to O within 1.3.", "film's_making": "The film is modelled by 7 cubic, periodic and stoichiometric cells of 150 atoms, with no surface and no hydrogen of their own. A learned potential cooled each from a melt, at 30 K/ps from 1,900 to 700 K, at no pressure. Most compositions were cooled more slowly, but those like this one then tend to crystallise. 1 more of this film's cells was dropped for beginning to crystallise. r²SCAN relaxed the cells to zero pressure, though a cube keeps a shear stress of about 1 GPa, and aged them: it put a vacancy (neutral, and +2) or a proton at each O, or a hydride beside each metal atom, relaxed, undid that and relaxed again, and kept any form that was over 0.04 eV lower with no O–O or metal–metal bond. A wider search can still find lower ones. A sputtered or ALD film isn't made so, and its structure may differ.", "known_errors": "An initial-state shift can have the wrong sign beside a defect: in our first 450 or so defects, r²SCAN's hole added 0.4 to 1.0 eV at a hydroxyl, and took 0.3 to 1.0 eV from a metal with trapped electrons, 0.2 ± 0.1 from a hydride's metal and 0.1 ± 0.2 from an O beside a vacancy. Beside a charged defect that was alone, with no free carriers, the shifts would be roughly 0.2 eV higher for each positive charge and lower for each negative one, which can be 100% of them, and that isn't added. The few drawn atoms leave the zero of the shifts with a hole unsure by about 0.04 eV, or 8% of a shift of 0.5 eV. In five defects' cells, a cutoff of 600 eV or four k-points moved r²SCAN's shifts by at most 0.01 eV, or 2% of their mean size. Between gases, such shifts were within about 5% of those of PySCF with all electrons, though each metal had only two or three gases. No larger cell was tried, and no second code has repeated a film.", "lab_check": "Against hydroxyls' measured O 1s shifts in eight crystalline hydroxides and oxyhydroxides, r²SCAN's were 14% (0.16 eV) off on average, mostly too small, which passes our bar of 25%. LAK's and HSE06's were 12% off. In amorphous InGaZnO₄, ZnGa₂O₄ and ZnAl₂O₄, seven separations of O 1s from a metal's line, less the same in that metal's own oxide, were 92% (0.23 eV) off in r²SCAN, which misses that bar, though the sources themselves scatter by 0.1 to 0.3 eV. The shifts of metal–metal bonds in GaSe and InSe had the right sign and were 33% too small, but are too few for a test. No shift at a vacancy or a hydride was checked.", "series": "XPS shifts: oxygen vacancies in amorphous Ga–Zn oxide (Ga:Zn = 1:5)", "cell": {"name": "cell 6, site 72", "atoms_with_no_defect": "Ga12 Zn60 O78", "side_Å": 12.24, "film's_density_g/cm³": 5.27}, "charge": "0", "metals_about_the_vacant_site_in_the_perfect_film": "Ga2Zn", "atoms_within_4_Å_of_the_defect_or_described_below,_by_their_numbers_in_this_cell,_xyz_in_Å": "the vacant site: 0.00 0.00 0.00; Ga 4: -0.06 -1.25 0.24; Ga 8: 0.47 0.49 -1.37; O 147: -1.54 -0.84 1.51; Zn 68: -0.39 0.53 2.51; O 106: 0.32 2.34 -1.14; O 122: -0.87 -2.32 -1.00; O 79: 1.42 1.01 2.06; O 143: 0.58 -2.37 1.57; O 97: -0.63 0.00 -2.93; O 138: 2.11 0.38 -2.18; Zn 55: -1.99 -1.11 -2.10; Zn 62: 2.95 0.28 0.98; O 105: 2.98 -1.41 0.08; O 130: -3.27 -0.30 -0.89; Ga 6: -3.15 -1.24 0.66; Zn 31: -1.28 3.33 -0.48; Zn 17: 2.15 2.95 -0.68; Zn 28: 2.83 -1.46 -1.94; Zn 65: -0.65 -2.18 2.98; Zn 71: 2.45 -2.54 1.68; O 141: -1.80 1.70 3.08", "atoms": [{"line": "O 1s of atom 105", "is": "the most changed O within 4 Å", "neighbours_(and_how_many_O_each_metal_has)": "Zn at 1.91 Å (4 O), Zn at 1.99 Å (4 O), Zn at 2.02 Å (5 O), Zn at 2.03 Å (4 O)", "from_the_defect_Å": 3.3, "in_the_perfect_film": "Ga at 1.93 Å (4 O), Zn at 1.99 Å (4 O), Zn at 2.06 Å (5 O), Zn at 2.16 Å (4 O)", "moved_from_there_Å": 0.43, "initial-state_shift_in_r²SCAN_eV": -0.19, "of_which_the_change_from_the_perfect_film_eV": -0.58, "shift_with_the_hole_eV": {"r²SCAN": -0.22, "LAK": -0.25, "HSE06": -0.26}}, {"line": "Ga 2p of atom 4", "is": "a metal with a share of the trapped electrons", "neighbours": "O at 1.83, 1.85 and 1.99 Å; nearest metal Ga at 2.42 Å", "from_the_defect_Å": 1.27, "in_the_perfect_film": "O at 1.82, 1.83, 1.86 and 1.93 Å; nearest metal Ga at 3.01 Å", "moved_from_there_Å": 0.88, "s_electrons_gained_in_r²SCAN": 0.1, "initial-state_shift_in_r²SCAN_eV": -0.12, "of_which_the_change_from_the_perfect_film_eV": -0.07, "shift_with_the_hole_eV": {"r²SCAN": -0.51, "LAK": -0.53, "HSE06": -0.58}}, {"line": "Ga 2p of atom 8", "is": "a metal with a share of the trapped electrons", "neighbours": "O at 1.83, 1.88 and 1.97 Å; nearest metal Ga at 2.42 Å", "from_the_defect_Å": 1.53, "in_the_perfect_film": "O at 1.81, 1.81, 1.83 and 1.89 Å; nearest metal Zn at 2.95 Å", "moved_from_there_Å": 0.36, "s_electrons_gained_in_r²SCAN": 0.08, "initial-state_shift_in_r²SCAN_eV": -0.07, "of_which_the_change_from_the_perfect_film_eV": 0.15, "shift_with_the_hole_eV": {"r²SCAN": -0.47, "LAK": -0.49, "HSE06": -0.54}}], "other_atoms_within_4_Å": {"columns": "the atom (and its neighbours), its distance from the defect in Å, its initial-state shift in r²SCAN, and the change in that from the perfect film, in eV", "rows": ["O 147 (Ga2Zn2, was GaZn3) 2.31 0.18 0.27", "Zn 68 (4 O) 2.60 0.14 0.11", "O 106 (GaZn3) 2.62 0.14 -0.01", "O 122 (GaZn2) 2.67 -0.73 -0.38", "O 79 (GaZn2) 2.69 0.16 0.29", "O 143 (GaZn2) 2.90 -0.33 -0.22", "O 97 (GaZn3) 3.00 0.32 -0.16", "O 138 (GaZn2) 3.06 -0.68 -0.15", "Zn 55 (4 O) 3.10 -0.51 -0.11", "Zn 62 (4 O) 3.12 -0.12 -0.13", "O 130 (GaZn2) 3.40 -0.24 -0.04", "Ga 6 (4 O) 3.45 0.10 0.18", "Zn 31 (4 O) 3.60 -0.21 -0.04", "Zn 17 (4 O) 3.71 0.06 -0.04", "Zn 28 (5 O) 3.73 -0.20 -0.01", "Zn 65 (4 O) 3.75 0.27 0.57", "Zn 71 (4 O) 3.91 -0.45 -0.37", "O 141 (Zn4) 3.96 0.18 0.19"]}, "initial-state_shifts_in_r²SCAN_of_the_cell's_77_O": {"mean_change_from_the_perfect_film_of_the_10_within_4_Å_eV": -0.08, "greatest_eV": {"here": 0.97, "at_the_same_sites_in_the_perfect_film": 0.97}, "number_over_+0.8_eV": {"here": 2, "at_the_same_sites_in_the_perfect_film": 1}}, "mean_seconds_for_one_hole_on_16_vCPUs,_with_the_last_two_starting_from_r²SCAN's_orbitals": {"the start in PBEsol": 201, "r²SCAN": 256, "LAK": 298, "HSE06": 2294}, "run_times": ["r²SCAN ground state, with core levels and field gradients, in VASP, 2 runs (149 to 150 atoms): 338 to 452 s each on 16 vCPUs (AMD EPYC).", "single points with a core hole in r²SCAN, then LAK, then HSE06, in VASP, 3 runs (149 atoms): 2,852 to 3,308 s each on 16 vCPUs (AMD EPYC, Intel Xeon).", "LAK ground state, with core levels and field gradients, in VASP (149 atoms): 483 s on 16 vCPUs (Intel Xeon).", "HSE06 ground state, with core levels and field gradients, in VASP (149 atoms): 2,722 s on 16 vCPUs (AMD EPYC)."]}